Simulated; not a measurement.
{"formula": "BaCaMgAsP", "space_group": "Cmc2_1", "property": "point defect", "of": {"defect": "Li on Mg's site"}, "method": {"name": "r²SCAN+rVV10 supercell at one k-point, searched from several starting structures in PBEsol, corrected for its size, and set against HSE06's band edges", "program": "VASP 6.6.1, with our DFT code for the band edges and the permittivity, and pydefect 0.10.1 for the correction", "known_error": "Twenty-four acceptors' levels were 0.26 eV from measured ones on average, and mostly too deep; formation energies were 0.5 eV off for Schottky and Frenkel pairs, nearly all in halides, and a like calculation of neutral oxygen vacancies was 0.8 eV off."}, "notes": ["Charges from +1 to −1 were calculated, in a supercell of 50 atoms whose images lie 11.3 Å apart. There, at one mean-value k-point, away from Γ, VASP relaxed ten defect structures with PBEsol, and then, with r²SCAN+rVV10, the best at each charge that the defect held. A relaxation stops, often at its first step in the second functional, once it is predicted to gain under 4 meV more in the first or 8 meV in the second, and that gain is counted. One that runs out of steps may have up to 50 meV left. The size correction (after Kumagai and Oba) uses a static permittivity of 14.7 to 17.4 by axis.", "Only the nearest neighbours are listed, so longer bonds may be left out."], "caution": "Some of these results are doubtful; see the notes after them.", "structure": {"cell": {"a": 4.394, "b": 17.381, "c": 7.118}, "sites": [["Ba", "4a", 0, 0.2018, 0], ["Ca", "4a", 0, 0.0287, 0.309], ["Mg", "4a", 0, 0.4066, 0.1412], ["As", "4a", 0, 0.4443, 0.5171], ["P", "4a", 0, 0.1613, 0.5511]], "relaxed_in": "r²SCAN+rVV10", "starting_structure": "a calculated one from the Open Quantum Materials Database"}, "values": {"host_band_gap_eV": 1.31, "stable_charges": [0, -1], "transition_levels": [{"charges": "0/-1", "above_valence_band_eV": 0.02, "below_conduction_band_eV": 1.29, "kind": "shallow acceptor"}], "formation_energy_with_fermi_level_at_valence_band_top_eV": {"0": 0.81, "-1": 0.83}, "formation_energy_with_fermi_level_in_mid_gap_eV": 0.18, "growth_for_these_energies": {"favours_the_defect": "most", "chemical_potentials_from_elements_at_0_K_eV": {"Li": -1.07, "Mg": -1.31}, "in_equilibrium_with": ["solid BaCaMgAs₂ from OQMD", "solid BaCaMgP₂ from OQMD", "solid Ba₅As₄ (structure by analogy)", "solid Ba₃P₄ from the Materials Project", "solid LiCaP from the Materials Project"]}}, "ground_state": {"method": "r²SCAN+rVV10", "program": "our DFT code", "energy_above_hull_meV_per_atom": 4, "magnetic_order": "none"}, "notes_on_the_results": {"notes": ["Aligned by the mean electrostatic potential, HSE06's valence-band top lies 0.21 eV below r²SCAN+rVV10's, and its conduction-band bottom 0.11 eV above r²SCAN+rVV10's, whose gap is 1.00 eV with the supercell's settings. Unless it is said below, a deep level stays put while those edges move, so its depth changes by that edge's shift.", "The level (0/−1) is shallow: no deeper state of its hole was found by a search that began in PBEsol, and a hydrogen-like model with a calculated band mass of 0.44 free-electron masses binds it by roughly 0.023 eV.", "At a charge of −1, it has 2 P at 2.61 Å and 2 As at 2.80 Å, where Mg had 2 P at 2.57 Å and 2 As at 2.75 Å.", "These energies put the crystal 4 meV per atom above its competing phases of other formulas, which is within the functional's error, so it is taken as level with them, which narrows the chemical potentials' range or fixes them.", "With the Fermi level at the valence-band top, the formation energy is 2.94 eV at a charge of +1. By these runs that charge is never stable, and in a larger cell the defect may not keep it.", "With the Fermi level less than 0.48 eV below the conduction-band bottom its energy is below zero, so it would form until it had pushed the Fermi level back.", "The remaining notes are on the crystal's structure and ground state.", "At its size, the gap in r²SCAN+rVV10 is typically 20 to 40% too narrow, by our tests, and can be under half the real one."]}, "run_times": {"this_property": ["Our DFT code, r²SCAN single point, 2 runs (10 atoms): 15 s (40 k-points) and 27 s (162 k-points) on 4 vCPUs (AMD EPYC).", "Our DFT code, r²SCAN single point with band energies, 2 runs (10 atoms, 40 k-points): 12 s (bands at 8 k-points) and 29 s (bands at 63 k-points) on 4 vCPUs (AMD EPYC).", "Our DFT code, HSE06 single point with band energies (10 atoms, 48 k-points, bands at 2 k-points): 2.2 min on 16 vCPUs (Intel Xeon).", "Our DFT code, r²SCAN single point with band energies (10 atoms, 80 k-points, bands at 4 k-points): 15 s on 4 vCPUs (Intel Xeon).", "Our DFT code, r²SCAN DFPT Γ-point phonons, permittivity and Born charges with their ground state (10 atoms, 120 k-points, further k-points of its own for the field's response): 2.9 min on 16 vCPUs (Intel Xeon).", "pydefect, finite-size charge corrections, 9 runs: 1 to 3 s each on 4 vCPUs, summing to 19 s.", "Its runs, timed or not, include those on the perfect crystal, and any on an element, but not those behind its hull of competing phases."]}}